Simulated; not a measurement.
{"formula": "BaSi6N8", "space_group": "Imm2", "property": "point defect", "of": {"defect": "P on N's site", "site": ["N", "4c", 0.2154, 0, 0.5445]}, "method": {"name": "r²SCAN supercell at one k-point, searched from several starting structures in PBEsol, relaxed in VASP, given its energies by single points in our DFT code, corrected for its size, and set against HSE06's band edges", "program": "VASP 6.6.1 for the supercells' structures, with our DFT code for their energies, our DFT code for the band edges and the permittivity, and pydefect 0.10.1 for the correction", "known_error": "This sort of defect wasn't checked systematically, but donors' levels deeper than 0.1 eV were 0.4 eV from measured ones on average, and anion vacancies' 0.6 eV; formation energies were 0.5 eV off for Schottky and Frenkel pairs, nearly all in halides, and a like calculation of neutral oxygen vacancies was 0.8 eV off. All those tests but the oxygen vacancies' had VASP's energies for the supercells, and not our DFT code's. The cells weren't relaxed again in our DFT code, which would usually change the energies only slightly. A capture's relaxation and emission peak are more sensitive to that."}, "notes": ["N₂ is taken as no richer than at 1000 K and 1 bar, and all else is at 0 K.", "An electron that might trap itself beside it wasn't sought. Only the nearest neighbours are listed, so longer bonds may be left out. HSE06 often makes so wide a gap too narrow, by a few tenths of an eV or, in the widest, by over 2 eV, so levels may lie further from one edge or both than is given, and one just inside the true gap may be missed. The edges' error also passes into the formation energies of charged states, and of those with a shallow or localised carrier.", "The remaining notes are on the crystal's structure and ground state.", "The gap in r²SCAN is typically 20 to 30% too narrow, by our tests."], "caution": "Some of these results are doubtful; see the notes after them.", "structure": {"cell": {"a": 7.938, "b": 9.356, "c": 4.841}, "sites": [["Ba", "2a", 0, 0, 0], ["Si", "4d", 0, 0.3715, 0.4835], ["Si", "8e", 0.2011, 0.3392, 0.9884], ["N", "4c", 0.2154, 0, 0.5445], ["N", "4d", 0, 0.3176, 0.1386], ["N", "8e", 0.1794, 0.2982, 0.6371]], "relaxed_in": "r²SCAN", "starting_structure": "a calculated one from the Materials Project"}, "values": {"host_band_gap_eV": 4.52, "stable_charges": [1, 0], "further_charges_may_be_stable": true, "transition_levels": [{"charges": "+1/0", "above_valence_band_eV": 1.05, "below_conduction_band_eV": 3.47}], "formation_energy_with_fermi_level_at_valence_band_top_eV": {"+1": 0.97, "0": 2.01}, "formation_energy_with_fermi_level_in_mid_gap_eV": 2.01, "growth_for_these_energies": {"favours_the_defect": "most", "chemical_potentials_from_elements_at_0_K_eV": {"P": -0.93, "N": -2.25}, "in_equilibrium_with": ["elemental Si", "solid Si₃N₄ from the Materials Project", "solid Ba₂SiP₂ (structure by analogy)"]}, "unpaired_electrons": {"+1": 1, "0": 0}, "capture_of_a_carrier": {"charge_before": 1, "captures": "electron", "zero_phonon_line_eV": 3.47, "relaxation_energy_eV": 0.6, "mean_phonon_energy_meV": 78, "huang_rhys_factor": null, "classical_barrier_to_nonradiative_capture_eV": null, "emission_peak_if_radiative_eV": 2.87, "emission_width_at_300_K_eV": 0.54}}, "ground_state": {"method": "r²SCAN", "program": "our DFT code", "energy_above_hull_meV_per_atom": 0, "magnetic_order": "none"}, "notes_on_the_results": {"notes": ["Charges from +2 to −2 were calculated, in a supercell of 90 atoms whose images lie 9.7 Å apart. There, at one mean-value k-point, away from Γ, VASP relaxed 14 defect structures with PBEsol, and then, with r²SCAN, the best at each charge that the defect held. A relaxation stops, often at its first step in the second functional, once it is predicted to gain under 4 meV more in the first or 8 meV in the second, and that gain is counted. One that runs out of steps may have up to 50 meV left. The size correction (after Kumagai and Oba) uses a static permittivity of 10.2 to 11.1 by axis. Of three sites it is on the one that is lowest at a charge of 0, by 1.11 and 1.15 eV in PBEsol. Its other charges were started only there, and on another site its levels may differ.", "Aligned by the mean electrostatic potential, HSE06's valence-band top lies 0.61 eV below r²SCAN's, and its conduction-band bottom 0.14 eV above r²SCAN's, whose gap is 3.77 eV with the supercell's settings. Unless it is said below, a deep level stays put while those edges move, so its depth changes by that edge's shift.", "The formation energies and levels are from single points in our DFT code with r²SCAN, at the same k-point, on the structures that VASP relaxed: the perfect cell's and the defect's at charges of +2, +1 and 0. The elements' energies are our DFT code's too, as the chemical potentials are. The structures, the spins, the orbitals that decide which states count and the relaxation that follows a capture are VASP's. So are r²SCAN's own gap and band edges above, and the energy by which the perfect crystal traps a carrier, which therefore compares only roughly with the energies here.", "It isn't clear whether one of its orbitals shifts with a band edge from r²SCAN to HSE06, which leaves its level (+2/+1) unsettled.", "At a charge of 0, it has 2 Si at 2.09 Å, where N had 2 Si at 1.67 Å, and lies 0.5 Å off the site. At a charge of +1, with one unpaired electron and 50% of the atoms' spin on one P, it has 2 Si at 2.15 Å, where N had 2 Si at 1.67 Å, and lies 0.5 Å off the site. At a charge of +2, it has 2 Si at 2.16 Å, where N had 2 Si at 1.67 Å, and lies 0.5 Å off the site.", "At a charge of +1 the defect can capture an electron from the conduction-band bottom, which frees 3.47 eV. The atoms then move, by 1.5 amu^½ Å in mass-weighted distance, and give 0.60 eV to phonons, so the emission peaks at 2.87 eV. Of that relaxation, 0.23 eV is the correction for the cell's size, mostly for the ions' polarisation beyond it. The motion and its forces are only those within the cell. By the forces that set off that motion, the phonons' mean energy is 78 meV. That makes the band 0.51 eV wide at half its height in the cold, and 0.54 eV at 300 K. The classical barrier to capture and the Huang–Rhys factor are too sensitive to the small forces that were left on the initial structure to be given. Any error in HSE06's gap passes into these energies. Stiff modes rule the phonons' mean energy, so a Huang–Rhys factor made from it would be a lower bound. The electron is taken from its band's edge, though by this method it first traps itself in this crystal, by perhaps 0.38 eV, which would lower the zero-phonon line by as much. In our tests in GaN, this method's emission peaks were 0.15 to 0.9 eV too low.", "The energy at a charge of +2 turns on whether one of its orbitals shifts with a band edge from r²SCAN to HSE06, so neither that nor its levels are settled. Whether a charge more positive than +1 is stable isn't known, since that turns on an energy that this method can't give.", "These numbers aren't settled, and are only for information. With the Fermi level at the valence-band top, the formation energy came out at 0.92 eV at a charge of +2. Counted from the valence-band top, the runs put the level (+2/+1) at 0.05 eV."]}, "run_times": {"this_property": ["Our DFT code, r²SCAN single point, 5 runs: from 5 s (15 atoms, 45 k-points) to 55 s (90 atoms, 1 k-point, spin-polarised, charged cell) on 4 vCPUs, summing to 2.2 min.", "Our DFT code, HSE06 single point with band energies (15 atoms, 32 k-points, bands at 2 k-points): 37 s on 16 vCPUs (AMD EPYC).", "Our DFT code, r²SCAN single point with band energies (15 atoms, 135 k-points, bands at 4 k-points): 9 s on 4 vCPUs (AMD EPYC).", "Our DFT code, r²SCAN DFPT Γ-point phonons, permittivity and Born charges with their ground state (15 atoms, 45 k-points, further k-points of its own for the field's response): 22 s on 16 vCPUs (AMD EPYC).", "pydefect, finite-size charge corrections, 14 runs: 3 to 4 s each on 4 vCPUs (AMD EPYC), summing to 49 s.", "Its runs, timed or not, include those on the perfect crystal, and any on an element, but not those behind its hull of competing phases."]}}